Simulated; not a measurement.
{"formula": "La4N2Te3", "space_group": "Pnma", "property": "band gap under pressure", "method": {"name": "r²SCAN+rVV10, from cells of slightly less and more volume with the shape and atoms relaxed, at 0 K", "program": "dft", "known_error": "In our tests of r²SCAN on nine mostly stiff crystals without moments, the gap's dE/d ln V was on average 1.0 eV from the measured one and its dE/dP 7 meV per GPa, though a soft crystal's error per GPa can be many times that."}, "notes": ["The slopes leave out spin–orbit coupling, which can change them.", "The remaining notes are on the crystal's structure and ground state.", "Without spin–orbit coupling, a narrow gap in r²SCAN+rVV10 of a compound of Sb, Te, Hg or Tl can be too wide as well as too narrow."], "caution": "The crystal's structure or ground state is in some doubt; see the notes after the results.", "values": {"gap_slope_with_pressure_meV_per_GPa": -28.9, "gap_slope_with_log_volume_eV": 1.55, "least_direct_gap_slope_with_log_volume_eV": 1.97, "hydrostatic_bulk_modulus_GPa": 53.7}, "structure": {"cell": {"a": 7.476, "b": 11.813, "c": 11.641}, "sites": [["La", "4c", 0.0885, 0.25, 0.1589], ["La", "4c", 0.2217, 0.25, 0.5297], ["La", "8d", 0.1479, 0.0508, 0.8906], ["N", "8d", 0.0553, 0.6218, 0.9664], ["Te", "4c", 0.4185, 0.25, 0.7701], ["Te", "8d", 0.0684, 0.5769, 0.6359]], "relaxed_in": "r²SCAN+rVV10", "starting_structure": "a calculated one from the Materials Project"}, "ground_state": {"method": "r²SCAN+rVV10", "program": "dft", "energy_above_hull_meV_per_atom": 0, "band_gap_eV": 1.09, "band_gap_with_spin_orbit_eV": 1.06, "magnetic_order": "none"}, "notes_on_the_results": {"notes": ["With 2% less and more volume (steps of 0.02 in ln V), and the shape and atoms relaxed, the pressure changes by +1.12 and −1.03 GPa, which is a bulk modulus of 53.7 GPa. Each 1% of volume changes a by 0.35%, b by 0.35% and c by 0.30%.", "The r²SCAN+rVV10 gap changes by −32 meV when squeezed and by +30 meV when stretched, so dE/d ln V is 1.55 eV and dE/dP is −28.9 meV per GPa.", "The least direct gap changes by −41 meV when squeezed and by +38 meV when stretched, so its dE/d ln V is 1.97 eV and its dE/dP is −36.7 meV per GPa.", "The remaining notes are on the crystal's structure and ground state.", "Learned potentials relaxed some other structures of this formula and put them higher, and DFT didn't calculate them, so one may still be lower."]}, "run_times": {"this_property": ["r²SCAN+rVV10 relaxation in a fixed cell, 6 runs (36 atoms, 54 k-points): from 53 s (3 steps) to 85 s (5 steps) on 16 vCPUs (AMD EPYC), summing to 7.2 min.", "r²SCAN+rVV10 single point with band energies, 3 runs (36 atoms, 12 k-points): from 34 s to 38 s (both of those: bands at 21 k-points) on 16 vCPUs (AMD EPYC), summing to 1.8 min.", "Together these used 2.4 vCPU-hours."]}}